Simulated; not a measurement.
{"formula": "Cs2KNp2O7", "space_group": "P-1", "property": "Bader charges", "method": {"name": "r²SCAN+U (U = 1 eV on Np), with Bader's analysis of the density", "program": "our DFT code", "known_error": "In our tests on over 100 crystals, our DFT code's and VASP's mean charges of an element differed by 0.01 e in the median, and by about 0.3 e at most, in perchlorates, where our DFT code's match a calculation with all the electrons."}, "notes": ["Sites are numbered by element in the order of the structure's list, and are given only where an element's atoms differ by 0.05 e or more.", "A Bader charge is not an oxidation state: in a salt it's usually smaller, and in an alloy it also counts how the atoms share the space.", "Our own script averages the atoms' charges, and gives any maximum of the density on a bond between two like atoms of a non-metal or metalloid to those atoms.", "The values leave out spin–orbit coupling.", "The remaining notes are on the crystal's structure and ground state.", "The ground state's moments on neptunium are the spins alone, without the orbital moments that spin–orbit coupling brings. The real moments on neptunium, and their order, may be quite different, or they may vanish.", "With spin–orbit coupling a gap in r²SCAN+U is usually too narrow, so it needn't be nearer the real one than the gap without.", "r²SCAN+U can choose the wrong magnetic order, or give one to a crystal that really has none.", "With a U, an order of the f orbitals can distort a crystal far more than it really does."], "structure": {"cell": {"a": 6.139, "b": 6.142, "c": 12.184, "alpha": 89.86, "beta": 75.55, "gamma": 89.97}, "sites": [["Cs", "2i", 0.0584, 0.2504, 0.3819], ["Cs", "2i", 0.4404, 0.2494, 0.6197], ["K", "2i", 0.2494, 0.2494, 0.0001], ["Np", "2i", 0.159, 0.7505, 0.1809], ["Np", "2i", 0.3397, 0.7496, 0.8214], ["O", "2i", 0.0754, 0.7505, 0.3482], ["O", "2i", 0.0768, 0.4868, 0.8241], ["O", "2i", 0.0779, 0.0105, 0.8242], ["O", "2i", 0.2531, 0.7515, 0.9908], ["O", "2i", 0.3993, 0.9884, 0.1759], ["O", "2i", 0.4008, 0.5116, 0.176], ["O", "2i", 0.4232, 0.7473, 0.6591]], "relaxed_in": "r²SCAN+U (U = 1 eV on Np)", "starting_structure": "a calculated one from the Alexandria database"}, "values": {"mean_charges_e": {"Cs": 0.85, "K": 0.86, "Np": 2.75, "O": -1.15}, "charges_of_unlike_sites_e": {"Np1": 2.81, "Np2": 2.69, "O1": -1.14, "O2": -1.17, "O3": -1.17, "O4": -1.12, "O5": -1.17, "O6": -1.17, "O7": -1.11}, "mean_basin_volumes_Å3": {"Cs": 33.9, "K": 18.3, "Np": 14.7, "O": 15.3}}, "ground_state": {"method": "r²SCAN+U", "program": "our DFT code", "energy_above_hull_meV_per_atom": 31, "magnetic_order": "antiferromagnetic"}, "notes_on_the_results": {"notes": ["The remaining notes are on the crystal's structure and ground state.", "The crystal's structure is within 0.1 Å of space group Cmcm.", "The crystal's relaxation began in space group I4/mmm with 12 atoms in the primitive cell, and didn't keep that symmetry."]}, "run_times": {"this_property": ["Our DFT code, r²SCAN+U single point with Bader charges (24 atoms, 96 k-points, spin-polarised): 4.8 min on 16 vCPUs (Intel Xeon)."]}}